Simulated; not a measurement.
{"formula": "SrHg2O2Cl2", "space_group": "P2_1/c", "property": "point defect", "of": {"defect": "Cl vacancy", "site": ["Cl", "4e", 0.4572, 0.6024, 0.1137]}, "method": {"name": "r²SCAN supercell at one k-point, searched from several starting structures in PBEsol, corrected for its size, and set against HSE06's band edges", "program": "VASP 6.6.1, with our DFT code for the band edges and the permittivity, and pydefect 0.10.1 for the correction", "known_error": "Seven anion vacancies' levels were 0.6 eV from measured ones on average; formation energies were 0.5 eV off for Schottky and Frenkel pairs, nearly all in halides, and a like calculation of neutral oxygen vacancies was 0.8 eV off."}, "notes": ["The remaining notes are on the crystal's structure and ground state.", "The gap in r²SCAN is typically 20 to 30% too narrow, by our tests."], "caution": "Some of these results are doubtful; see the notes after them.", "structure": {"cell": {"a": 8.297, "b": 7.103, "c": 11.597, "beta": 122.32}, "sites": [["Sr", "4e", 0.1523, 0.1236, 0.3752], ["Hg", "4e", 0.233, 0.5629, 0.6051], ["Hg", "4e", 0.397, 0.6696, 0.3658], ["O", "4e", 0.1522, 0.6827, 0.7288], ["O", "4e", 0.3266, 0.0767, 0.9972], ["Cl", "4e", 0.0924, 0.1777, 0.6273], ["Cl", "4e", 0.4572, 0.6024, 0.1137]], "relaxed_in": "r²SCAN", "starting_structure": "a calculated one from the Materials Project"}, "values": {"host_band_gap_eV": 3.08, "stable_charges": null, "transition_levels": [{"charges": "+1/0", "above_valence_band_eV": null, "below_conduction_band_eV": null}, {"charges": "0/-1", "above_valence_band_eV": null, "below_conduction_band_eV": null}], "formation_energy_with_fermi_level_at_valence_band_top_eV": {"+1": -1.51, "0": null, "-1": 4.12}, "formation_energy_with_fermi_level_in_mid_gap_eV": 0.03, "growth_for_these_energies": {"chemical_potentials_from_elements_at_0_K_eV": {"Cl": -1.43}, "in_equilibrium_with": ["elemental Hg", "solid SrCl₂ from the Materials Project", "solid Sr₂HgO₂Cl₂ (structure by analogy)"]}, "opposite_growth": {"chemical_potentials_from_elements_at_0_K_eV": {"Cl": -1.42}, "in_equilibrium_with": ["elemental Hg", "solid SrCl₂ from the Materials Project", "solid HgCl from the Materials Project"], "adds_to_formation_energy_eV": 0.01}, "unpaired_electrons": {"+1": 0, "0": 1, "-1": 0}}, "ground_state": {"method": "r²SCAN", "program": "our DFT code", "energy_above_hull_meV_per_atom": 0, "magnetic_order": "none"}, "notes_on_the_results": {"notes": ["Charges from +1 to −1 were calculated, in a supercell of 56 atoms whose images lie 10.9 Å apart. There, at one mean-value k-point, away from Γ, VASP relaxed seven defect structures with PBEsol, and then, with r²SCAN, the best at each charge that the defect held. A relaxation stops, often at its first step in the second functional, once it is predicted to gain under 4 meV more in the first or 8 meV in the second, and that gain is counted. One that runs out of steps may have up to 50 meV left. The size correction (after Kumagai and Oba) uses a static permittivity of 9.7 to 10.9 by axis. Of two sites it is on the one that is lowest at a charge of +1, by 0.18 eV in PBEsol. Its other charges were started only there, and on another site its levels may differ.", "Aligned by the mean electrostatic potential, HSE06's valence-band top lies 0.58 eV below r²SCAN's, and its conduction-band bottom 0.34 eV above r²SCAN's, whose gap is 2.16 eV with the supercell's settings. These values leave out spin–orbit coupling, which narrows the ground state's gap by 0.03 eV. Unless it is said below, a deep level stays put while those edges move, so its depth changes by that edge's shift.", "At a charge of +1, its 5 nearest Hg (at first 2.99 to 3.27 Å away) move by under 0.05 Å on average, its 2 nearest Sr (at first 3.02 to 3.18 Å away) move about 0.15 Å outwards, its nearest Cl (at first 3.40 Å away) moves about 0.4 Å inwards, and its 3 nearest O (at first 3.41 to 3.58 Å away) move about 0.05 Å inwards. At a charge of −1, its 5 nearest Hg (at first 2.99 to 3.27 Å away) move by under 0.05 Å on average, its 2 nearest Sr (at first 3.02 to 3.18 Å away) move about 0.2 Å outwards, its nearest Cl (at first 3.40 Å away) moves about 0.3 Å inwards, and its 3 nearest O (at first 3.41 to 3.58 Å away) move about 0.1 Å inwards. At a charge of 0 the defect has the localised electron. 37% of its orbital is on one Hg, with 37% in all on two O nearby. The Hg's 2 bonds to O, of 2.08 Å, lengthen by 0.28 Å. The angle between those two bonds closes from 166° to 155°.", "By these energies the crystal can't form from Cl₂ and O₂ at 1000 K and 1 bar (−1.20 eV for Cl and −1.10 eV for O), so the growth that needs the least of those gases is taken, whether or not it is the best.", "The following capture's numbers are only for information, and aren't settled, since the energy of one of its two charges isn't. At a charge of 0 the defect can capture a hole from the valence-band top, which frees 2.79 eV. The atoms then move, by 5.7 amu^½ Å in mass-weighted distance, and give 1.13 eV to phonons, so the emission peaks at 1.67 eV. Of that relaxation, 0.25 eV is the correction for the cell's size, mostly for the ions' polarisation beyond it. The motion and its forces are only those within the cell. By the forces that set off that motion, the phonons' mean energy is 32 meV, and so the Huang–Rhys factor is 35. That makes the band 0.45 eV wide at half its height in the cold, and 0.60 eV at 300 K. The two states' parabolas cross 0.62 eV up, which is the classical barrier to capture without light. Any error in HSE06's gap passes into these energies.", "At a charge of 0 the electron is loosely trapped. In our tests such ones came out up to 1.1 eV deeper than in HSE06, so that charge's energy and levels aren't settled. A separate search, for the crystal's doping limits, found this defect lower, with a formation energy at the valence-band top of 3.84 eV at a charge of −1, though perhaps on another site. So a stable charge or a level may be missing or wrong here.", "These numbers aren't settled, and are only for information. The charges that came out stable are +1, 0 and −1. With the Fermi level at the valence-band top, the formation energy came out at 1.28 eV at a charge of 0. A localised carrier's energy is from an orbital of the distorted cell without it, and moves with its band edge from r²SCAN to HSE06. Counted from the valence-band top, the runs put the level (+1/0) at 2.79 eV and the level (0/−1) at 2.83 eV.", "With the Fermi level less than 1.51 eV above the valence-band top its energy is below zero, so it would form until it had pushed the Fermi level back.", "HSE06 often makes so wide a gap too narrow, by a few tenths of an eV or, in the widest, by over 2 eV, so levels may lie further from one edge or both than is given, and one just inside the true gap may be missed. The edges' error also passes into the formation energies of charged states, and of those with a shallow or localised carrier."]}, "run_times": {"this_property": ["Our DFT code, r²SCAN single point (28 atoms, 18 k-points): 21 s on 4 vCPUs (Intel Xeon).", "Our DFT code, HSE06 single point with band energies (28 atoms, 18 k-points, bands at 1 k-point): 3.6 min on 32 vCPUs (Intel Xeon).", "Our DFT code, r²SCAN single point with band energies (28 atoms, 36 k-points, bands at 4 k-points): 13 s on 16 vCPUs (AMD EPYC).", "Our DFT code, r²SCAN DFPT Γ-point phonons, permittivity and Born charges with their ground state (28 atoms, 36 k-points, further k-points of its own for the field's response): 4.4 min on 16 vCPUs (Intel Xeon).", "pydefect, finite-size charge corrections, 13 runs: 2 to 4 s each on 4 vCPUs, summing to 34 s.", "Its runs, timed or not, include those on the perfect crystal, and any on an element, but not those behind its hull of competing phases."]}}